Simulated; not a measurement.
{"formula": "La6As2P3Te", "space_group": "C2/m", "property": "orbital make-up of the electronic states", "method": {"name": "r²SCAN+rVV10, with Löwdin's projections of the states", "program": "our DFT code", "known_error": "In our tests on 61 crystals, our DFT code and VASP agreed within 0.05 eV on a centre and 1 point on a share nine times in ten, but another choice of orbitals often changes a share by 10 to 60% of itself, and typically moves a centre by 0.1 eV, or by 0.3 for an early metal's d and 0.7 for a metal's p."}, "notes": ["Our DFT code projects the states on free atoms' orbitals, made orthogonal by Löwdin's method, and our own script averages over energy, so counts and shares are approximate.", "A shell's centre is the mean energy of the middle 80% of its filled states, over all its element's atoms, and its marks are the means around their 10% and 90% points. Its count includes its share of the bonds, so a formally empty shell has one too.", "Energies are from the Fermi level, and states are counted down to −12 eV, or −17 for La 5d, As 4s, As 4p, P 3p, Te 5s and Te 5p. A shell may have gaps between its marks, so its centre is a mean and needn't be a level. Weight in a distant band can pull a mark far out, and the centre too.", "Densities of states are of both spins, and are converged to about 5%, except beside narrow peaks and in dips. Those at the Fermi level are averaged over about 0.1 eV, so beside a steep edge they take in its tail.", "The rest of the states lies in shells that aren't named, such as most elements' outer s, or in no orbital, as between the atoms. Most metals' empty p shells aren't projected on, so their neighbours' counts and shares take in part of that weight.", "The d shell of La is wide enough to take in part of the neighbours' states, so its weight in the filled states and at the Fermi level can be too high.", "The f shell of La is empty in the free atom, so its count is mixed in from other states, and its weight in the filled states and at the Fermi level depends much on the projection.", "These states are calculated without spin–orbit coupling, which would split Te 5p."], "values": {"filled_shells": {"La 5d": {"electrons_per_atom": 1.9, "centre_eV": null, "lower_mark_eV": null, "upper_mark_eV": -1.2}, "La 4f": {"electrons_per_atom": 0.2, "centre_eV": -1.98, "lower_mark_eV": -5.1, "upper_mark_eV": -1.0}, "As 4s": {"electrons_per_atom": 1.5, "centre_eV": -10.11, "lower_mark_eV": -10.3, "upper_mark_eV": -9.6}, "As 4p": {"electrons_per_atom": 3.8, "centre_eV": -2.07, "lower_mark_eV": -3.1, "upper_mark_eV": -1.4}, "P 3p": {"electrons_per_atom": 3.8, "centre_eV": -2.31, "lower_mark_eV": -3.2, "upper_mark_eV": -1.6}, "Te 5s": {"electrons_per_atom": 1.6, "centre_eV": -11.74, "lower_mark_eV": -11.8, "upper_mark_eV": -11.4}, "Te 5p": {"electrons_per_atom": 4.4, "centre_eV": -3.49, "lower_mark_eV": -4.1, "upper_mark_eV": -2.2}}, "states_at_the_fermi_level_per_eV_per_atom": 0.21, "mean_states_per_eV_per_atom_in_ranges_from_the_fermi_level": {"−1.5 to 0 eV": 0.21, "−0.3 to 0 eV": 0.17, "0 to 0.3 eV": 0.29, "0 to 1.5 eV": 0.52}, "shares_at_the_fermi_level_percent": {"La 5d": 76, "La 4f": 9, "P 3p": 6, "As 4p": 5, "Te 5p": 2, "the rest": 4}, "states_at_the_fermi_level_per_eV_per_atom_of_its_element": {"La 5d": 0.32, "La 4f": 0.036, "As 4s": 0.001, "As 4p": 0.059, "P 3p": 0.048, "Te 5s": 0.001, "Te 5p": 0.044}}, "structure": {"cell": {"a": 18.978, "b": 4.341, "c": 8.736, "beta": 103.45}, "sites": [["La", "4i", 0.1665, 0, 0.0857], ["La", "4i", 0.1738, 0, 0.5843], ["La", "4i", 0.4989, 0, 0.7694], ["As", "4i", 0.3338, 0, 0.1677], ["P", "2a", 0, 0, 0], ["P", "4i", 0.335, 0, 0.6671], ["Te", "2c", 0, 0, 0.5]], "relaxed_in": "r²SCAN+rVV10", "starting_structure": "a calculated one from the Alexandria database"}, "ground_state": {"method": "r²SCAN+rVV10", "program": "our DFT code", "energy_above_hull_meV_per_atom": 4, "magnetic_order": "none"}, "notes_on_the_results": {"notes": ["Part of La 5d lies far down, among the s bands, which pull its lower mark down to −8.4 eV, and can pull its centre too, which comes out at −2.85 eV, so neither is given as a value.", "Within 1.5 eV of the Fermi level the density of states, per eV and atom and averaged over about 0.1 eV, is highest (0.99) at the upper end of that range. Within 1.5 eV of the Fermi level it is lowest (0.008) at −0.80 eV."]}, "run_times": {"this_property": ["Our DFT code, r²SCAN+rVV10 single point with density of states (12 atoms, 405 k-points, 2,048-point k-mesh for the density of states): 2.2 min on 16 vCPUs (AMD EPYC)."]}}